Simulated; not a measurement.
{"subject": "A step of wet etching: the Hf–O bond of HfF₃–OHf(OH)₃, attacked in water by H₃PO₄, with 3 further water molecules", "context": "The cluster is a free molecule that stands for one site of HfO₂, with no lattice to hold it. A metal starts with at most four neighbours here, fewer than it has in many solids, and so may react far more easily than its film. Its levels include its uptake of water, which is taken to be fast, so they aren't like for like with a nonmetal's. It can take up only the case's own few waters, which it shares with any second metal, so it may still have too few. The etchant is met in hot phosphoric acid. Clusters and etchants are crossed systematically, so this needn't be a workable etch, and one step's rate isn't a film's etch rate.", "cluster_smiles": "[OH][Hf]([OH])([OH])[O:2][Hf:1]([F])([F])[F]", "etchant_smiles": "[OH:3]P(O)(O)=O", "numbered_atoms": "1 is the centre, 2 leaves it, and 3 or an atom like it attacks. Protons on N, O, S and halogens are free to move, so the names are of the starting forms.", "total_charge": 0, "method": {"search": "A learned potential (OrbMol-v2), with a correction for the solvent that we fitted to DFT, searched at random for the complexes, intermediates and saddles, with protons passing directly or by way of the other molecules. It kept only paths on which the named etchant breaks the named bond, though a water may bind the centre too, and which leave the cluster's other bonds whole. So an attack by another of the molecules, on another bond or on a capping group may be faster. It also left out structures with a further bridge to a metal, which can be much lower. Most of that search ran on a quicker network that we taught to copy the potential, which then refined the lowest. A second search tried more of the waters on each metal, and other ways of sharing them and their protons, at the minima and saddles of the likelier paths, and a third did so again at those that then seemed to decide the barrier. DFT converged those that seemed clearly lower, and ωB97M-V chose among them. B3LYP-D4 binds each of a metal's ligands about 10 kJ/mol more weakly than ωB97M-V. That, and its liking for H₃O⁺, were then allowed for in choosing those forms, the paths and the side wells. All structures are closed shells, so no path by way of radicals, or of the solid's own electrons and holes, was searched.", "structures_and_vibrations": "B3LYP-D4 in PySCF, in a C-PCM continuum of water with SMD's radii (but at least 2 Å for metals), then converged the lowest candidates, followed each saddle downhill to both its ends by relaxations in short steps, and gave the vibrations, by differences of its forces. Its basis is def2-SVP on H to F, and def2-TZVP on heavier atoms without the main groups' f functions, with diffuse functions on N, chalcogens and halogens. Every structure, vibration and energy here is from DFT or beyond. ", "energies": "Final energies are single points by PySCF, in the def2-TZVPD basis with density fitting, in SMD's continuum of water at 25 °C, with SMD18's radii for Br and I and at least 2 Å for each metal. Elements past Kr have def2's scalar-relativistic core potentials, and there is no other relativity, no spin–orbit coupling and no counterpoise correction. The second continuum is C-PCM, with 1.2 times the van der Waals radii (1.32 Å for H, and at least 2.4 Å for metals) and no surface tensions. The values in a vacuum are on the same structures. There most ions with two or more negative charges don't bind their last electrons, which only the basis holds in. CCSD(T) is a composite estimate of its basis limit in a vacuum, with ωB97M-V's solvation energy added: Hartree–Fock in quadruple zeta, MP2's correlation extrapolated from triple and quadruple zeta (both by PySCF), and Psi4's DLPNO-CCSD(T) less its local MP2 in triple zeta, with its normal cut-offs, but for a tight one on pairs and looser ones on triples. The bases are jun-cc-pV(n+d)Z for H, B to F and Al to Cl, cc-pwCVnZ for the d block, and aug-cc-pwCVnZ less its highest diffuse shell for the heavier p block, with core potentials from Cu on. The d block's outer cores and the heavier p block's d shells are correlated, and other cores are frozen. On 14 small reactions of ours, the local approximation was 0.014 eV (0.6% of their mean size) from canonical CCSD(T) on average, and at most 0.04 eV (3%), and bound every complex a little too weakly.", "charges_and_bond_orders": "Charges, Wiberg's bond orders (both in intrinsic atomic orbitals) and frontier levels are ωB97M-V's in SMD. Atoms are numbered by their lines in that point's own structure, and angles are in degrees.", "free_energies": "A free energy adds to each method's energy the zero-point and thermal terms of a rigid rotor and harmonic oscillator, with Grimme's free-rotor entropy for soft modes, at 1 mol/L. Each state is the lowest arrangement that was found for it, with no symmetry number or entropy of conformers, so values are for one bond. Changes of conformer and of hydrogen bonds, the moves of protons away from an intermediate's centre or within the reactants' and products' complexes, and a metal's uptake of water are all taken to be fast.", "barriers_and_rates": "The barrier is the largest rise in free energy along the path, from the separate reactants, their complex, or any intermediate that is reached before that rise's top. B3LYP-D4, with estimated thermal terms, judges which minima off the path are so reached. But where such a minimum seemed deep enough to raise the barrier, and its way in lay within about 30 kJ/mol of that top, ωB97M-V at 25 °C settles it for all methods. Every method's barrier is along the path that is lowest by ωB97M-V, which needn't be its own lowest. Rates are Eyring's, with no tunnelling or recrossing. The continuum is that of pure water at 25 °C at every temperature, which is a rough stand-in for a hot or concentrated bath, and its own entropy is counted in the energy. Bringing molecules together costs a gas's entropy here, so a barrier from the separate reactants probably grows too fast with temperature, by roughly 15 kJ/mol in 100 K, and these rates give no reliable activation energy."}, "known_errors": "These calculations missed their check against measurements, in every method. On 31 measured rates of molecules in water, ωB97M-V's barriers are 13 kJ/mol (17%) off on average, which is over a hundredfold in rate. It orders 49 of 53 clearly different pairs of molecules' rates rightly, but its differences are about as far off as the measured ones are large. Against 19 etch rates of Si, Ge and their compounds, each taken as one site's barrier, it's 27 kJ/mol (30%) off, and orders only 16 of 21 clear pairs rightly, so it doesn't predict selectivities. Its 22 activation energies are 30 kJ/mol (51%) too low on average. No molecule tested an oxidation, fluoride's attack on Si, or any bond of Si or Ge but Si–O, and nothing tested HfO₂, ZrO₂, a low-k film or any III–V compound but AlN. For metals, ωB97M-V's barriers are 15 kJ/mol (29%) too low on average for eight exchanges on dissolved Al and Ga. Against nine etch rates of metals' oxides they are 44 (54%) too low, and order only 8 of 14 clear pairs rightly. In our own tests, three new searches in place of the one, with an earlier and less thorough way of following them up, moved 102 barriers by 4 kJ/mol (6%) on average, 13 of them by over 10, and by at most 26. Converging and vibrating the structures again in a triple-zeta basis on every atom moved 21 smaller cases' barriers by 1.2 kJ/mol (1.4%) on average, and by at most 4. The forces leave out the grid's response. Adding it, on a finer grid, moved 34 structures' free energies by 0.3 kJ/mol on average (0.4% of a typical barrier), and by at most 3.", "separate_reactants": {"about": "The zero of every level is the cluster alone at 1 mol/L, and the etchant together with its waters at 1 mol/L, each in the continuum. Its metal has taken up no more water there, so the other levels include any that it then binds.", "cluster": {"centre": "Hf6", "centre's_charge": 2.06, "centre's_neighbours": [{"atoms": "Hf6–O5", "group": "O(Hf), which leaves", "length_ang": 1.922, "bond_order": 1.01, "charge": -0.85, "hydrogen_bonds_accepted": 0}, {"atoms": "Hf6–F7", "group": "F", "length_ang": 1.956, "bond_order": 0.73, "charge": -0.57, "hydrogen_bonds_accepted": 0, "angle_from_the_leaving_atom": 108}, {"atoms": "Hf6–F8", "group": "F", "length_ang": 1.958, "bond_order": 0.73, "charge": -0.56, "hydrogen_bonds_accepted": 0, "angle_from_the_leaving_atom": 108}, {"atoms": "Hf6–F9", "group": "F", "length_ang": 1.957, "bond_order": 0.73, "charge": -0.56, "hydrogen_bonds_accepted": 0, "angle_from_the_leaving_atom": 107}], "highest_filled_eV": -11.268, "lowest_empty_eV": 0.466, "imaginary_modes_counted_as_real_per_cm": ["18i"]}, "etchant_with_its_waters": {"molecules": "H₃PO₄ + 3 H₂O", "highest_filled_eV": -11.023, "imaginary_modes_counted_as_real_per_cm": ["14i"]}}, "mechanism": "binding first: the metal takes a new group, beside its waters or in place of one, and the bond breaks afterwards", "lowest_path_found": [{"point": "the reactants' complex", "molecules": "Hf₂H₁₀O₇F₃⁺ + H₂PO₄⁻", "free_energy_at_25_C_kJ_per_mol": {"ωB97M-V": -111.1, "PBE0-D3(BJ)": -92.9, "r²SCAN-D4": -109.2, "LC-ωPBE-D3(BJ)": -108.4, "ωB97M-V in C-PCM": -136.8}, "energy_without_thermal_terms_by_ωB97M-V_kJ_per_mol": -194.5, "centre": "Hf6", "centre's_charge": 1.92, "centre's_neighbours": [{"atoms": "Hf6–O5", "group": "O(Hf), which leaves", "length_ang": 1.938, "bond_order": 0.96, "charge": -0.83, "hydrogen_bonds_accepted": 0}, {"atoms": "Hf6–F7", "group": "F", "length_ang": 2.025, "bond_order": 0.6, "charge": -0.57, "hydrogen_bonds_accepted": 1, "angle_from_the_leaving_atom": 96}, {"atoms": "Hf6–F8", "group": "F", "length_ang": 1.981, "bond_order": 0.69, "charge": -0.58, "hydrogen_bonds_accepted": 0, "angle_from_the_leaving_atom": 112}, {"atoms": "Hf6–F9", "group": "F", "length_ang": 1.982, "bond_order": 0.67, "charge": -0.59, "hydrogen_bonds_accepted": 0, "angle_from_the_leaving_atom": 114}, {"atoms": "Hf6–O17", "group": "OH₂", "length_ang": 2.205, "bond_order": 0.42, "charge": -0.72, "hydrogen_bonds_accepted": 0, "angle_from_the_leaving_atom": 97}]}, {"point": "saddle 1", "what": "Between the two ends of its descents, Hf6–O12 forms.", "unstable_mode_per_cm": "68i", "that_mode_mostly_changes": ["Hf6–O12"], "free_energy_at_25_C_kJ_per_mol": {"ωB97M-V": -114.3, "PBE0-D3(BJ)": -93.8, "r²SCAN-D4": -111.9, "LC-ωPBE-D3(BJ)": -109.4, "ωB97M-V in C-PCM": -146.9}, "energy_without_thermal_terms_by_ωB97M-V_kJ_per_mol": -197.9, "note": "By ωB97M-V, with the thermal terms, it lies under a neighbouring minimum, and so is no barrier from that side.", "centre": "Hf6", "centre's_charge": 1.91, "centre's_neighbours": [{"atoms": "Hf6–O5", "group": "O(Hf), which leaves", "length_ang": 1.956, "bond_order": 0.91, "charge": -0.83, "hydrogen_bonds_accepted": 0}, {"atoms": "Hf6–F7", "group": "F", "length_ang": 1.969, "bond_order": 0.72, "charge": -0.56, "hydrogen_bonds_accepted": 0, "angle_from_the_leaving_atom": 111}, {"atoms": "Hf6–F8", "group": "F", "length_ang": 1.984, "bond_order": 0.67, "charge": -0.59, "hydrogen_bonds_accepted": 0, "angle_from_the_leaving_atom": 129}, {"atoms": "Hf6–F9", "group": "F", "length_ang": 2.02, "bond_order": 0.61, "charge": -0.55, "hydrogen_bonds_accepted": 1, "angle_from_the_leaving_atom": 99}, {"atoms": "Hf6–O12", "group": "O(P)", "length_ang": 3.209, "bond_order": 0.06, "charge": -1.03, "hydrogen_bonds_accepted": 1, "angle_from_the_leaving_atom": 71}, {"atoms": "Hf6–O17", "group": "OH₂", "length_ang": 2.229, "bond_order": 0.4, "charge": -0.72, "hydrogen_bonds_accepted": 0, "angle_from_the_leaving_atom": 86}]}, {"point": "intermediate 1", "what": "an intermediate with the bond whole, and a new group other than water on the metal", "molecules": "Hf₂H₁₂PO₁₁F₃", "free_energy_at_25_C_kJ_per_mol": {"ωB97M-V": -158.7, "PBE0-D3(BJ)": -129.4, "r²SCAN-D4": -148.3, "LC-ωPBE-D3(BJ)": -152.9, "ωB97M-V in C-PCM": -194.3}, "energy_without_thermal_terms_by_ωB97M-V_kJ_per_mol": -245.2, "centre": "Hf6", "centre's_charge": 1.8, "centre's_neighbours": [{"atoms": "Hf6–O5", "group": "O(Hf), which leaves", "length_ang": 2.02, "bond_order": 0.75, "charge": -0.84, "hydrogen_bonds_accepted": 0}, {"atoms": "Hf6–F7", "group": "F", "length_ang": 2.029, "bond_order": 0.6, "charge": -0.62, "hydrogen_bonds_accepted": 0, "angle_from_the_leaving_atom": 163}, {"atoms": "Hf6–F8", "group": "F", "length_ang": 2.007, "bond_order": 0.64, "charge": -0.6, "hydrogen_bonds_accepted": 0, "angle_from_the_leaving_atom": 93}, {"atoms": "Hf6–F9", "group": "F", "length_ang": 1.989, "bond_order": 0.69, "charge": -0.58, "hydrogen_bonds_accepted": 0, "angle_from_the_leaving_atom": 99}, {"atoms": "Hf6–O12", "group": "O(P)", "length_ang": 2.143, "bond_order": 0.5, "charge": -0.97, "hydrogen_bonds_accepted": 0, "angle_from_the_leaving_atom": 91}, {"atoms": "Hf6–O17", "group": "OH₂", "length_ang": 2.289, "bond_order": 0.33, "charge": -0.7, "hydrogen_bonds_accepted": 0, "angle_from_the_leaving_atom": 83}]}, {"point": "saddle 2", "what": "Between the two ends of its descents, H21 moves from O13 to O5.", "unstable_mode_per_cm": "959i", "that_mode_mostly_changes": ["O5–H21", "O13–H21"], "free_energy_at_25_C_kJ_per_mol": {"ωB97M-V": -142.2, "PBE0-D3(BJ)": -115.3, "r²SCAN-D4": -138.5, "LC-ωPBE-D3(BJ)": -138.4, "ωB97M-V in C-PCM": -170.4}, "energy_without_thermal_terms_by_ωB97M-V_kJ_per_mol": -226.3, "centre": "Hf6", "centre's_charge": 1.84, "centre's_neighbours": [{"atoms": "Hf6–O5", "group": "OH(Hf), which leaves", "length_ang": 2.118, "bond_order": 0.55, "charge": -0.84, "hydrogen_bonds_accepted": 0}, {"atoms": "Hf6–F7", "group": "F", "length_ang": 2.042, "bond_order": 0.56, "charge": -0.57, "hydrogen_bonds_accepted": 1, "angle_from_the_leaving_atom": 87}, {"atoms": "Hf6–F8", "group": "F", "length_ang": 1.985, "bond_order": 0.69, "charge": -0.57, "hydrogen_bonds_accepted": 0, "angle_from_the_leaving_atom": 96}, {"atoms": "Hf6–F9", "group": "F", "length_ang": 2.001, "bond_order": 0.67, "charge": -0.59, "hydrogen_bonds_accepted": 0, "angle_from_the_leaving_atom": 170}, {"atoms": "Hf6–O12", "group": "O(P)", "length_ang": 2.102, "bond_order": 0.58, "charge": -0.97, "hydrogen_bonds_accepted": 0, "angle_from_the_leaving_atom": 84}, {"atoms": "Hf6–O17", "group": "OH₂", "length_ang": 2.238, "bond_order": 0.38, "charge": -0.72, "hydrogen_bonds_accepted": 0, "angle_from_the_leaving_atom": 88}], "other_changing_bonds": [{"atoms": "O5–H21", "length_ang": 1.214, "bond_order": 0.4}, {"atoms": "O13–H21", "length_ang": 1.219, "bond_order": 0.41}]}, {"point": "intermediate 2", "what": "an intermediate with the bond whole, and a new group other than water on the metal", "molecules": "Hf₂H₁₂PO₁₁F₃", "free_energy_at_25_C_kJ_per_mol": {"ωB97M-V": -169.4, "PBE0-D3(BJ)": -137.9, "r²SCAN-D4": -156.8, "LC-ωPBE-D3(BJ)": -165.4, "ωB97M-V in C-PCM": -194.2}, "energy_without_thermal_terms_by_ωB97M-V_kJ_per_mol": -262.7, "centre": "Hf6", "centre's_charge": 1.87, "centre's_neighbours": [{"atoms": "Hf6–O5", "group": "OH(Hf), which leaves", "length_ang": 2.171, "bond_order": 0.46, "charge": -0.81, "hydrogen_bonds_accepted": 0}, {"atoms": "Hf6–F7", "group": "F", "length_ang": 1.99, "bond_order": 0.69, "charge": -0.57, "hydrogen_bonds_accepted": 0, "angle_from_the_leaving_atom": 177}, {"atoms": "Hf6–F8", "group": "F", "length_ang": 1.979, "bond_order": 0.71, "charge": -0.56, "hydrogen_bonds_accepted": 0, "angle_from_the_leaving_atom": 90}, {"atoms": "Hf6–F9", "group": "F", "length_ang": 2.03, "bond_order": 0.58, "charge": -0.58, "hydrogen_bonds_accepted": 1, "angle_from_the_leaving_atom": 83}, {"atoms": "Hf6–O12", "group": "O(P)", "length_ang": 2.067, "bond_order": 0.62, "charge": -0.95, "hydrogen_bonds_accepted": 0, "angle_from_the_leaving_atom": 85}, {"atoms": "Hf6–O17", "group": "OH₂", "length_ang": 2.251, "bond_order": 0.36, "charge": -0.72, "hydrogen_bonds_accepted": 0, "angle_from_the_leaving_atom": 93}]}, {"point": "saddle 3", "what": "Between the two ends of its descents, Hf6–O5 breaks.", "unstable_mode_per_cm": "85i", "that_mode_mostly_changes": ["O5–Hf6"], "free_energy_at_25_C_kJ_per_mol": {"ωB97M-V": -116.2, "PBE0-D3(BJ)": -93.9, "r²SCAN-D4": -112.0, "LC-ωPBE-D3(BJ)": -113.5, "ωB97M-V in C-PCM": -132.2}, "energy_without_thermal_terms_by_ωB97M-V_kJ_per_mol": -202.9, "centre": "Hf6", "centre's_charge": 1.92, "centre's_neighbours": [{"atoms": "Hf6–O5", "group": "OH(Hf), which leaves", "length_ang": 3.228, "bond_order": 0.06, "charge": -0.79, "hydrogen_bonds_accepted": 1}, {"atoms": "Hf6–F7", "group": "F", "length_ang": 2.043, "bond_order": 0.55, "charge": -0.58, "hydrogen_bonds_accepted": 1, "angle_from_the_leaving_atom": 94}, {"atoms": "Hf6–F8", "group": "F", "length_ang": 1.991, "bond_order": 0.67, "charge": -0.59, "hydrogen_bonds_accepted": 0, "angle_from_the_leaving_atom": 80}, {"atoms": "Hf6–F9", "group": "F", "length_ang": 1.957, "bond_order": 0.76, "charge": -0.55, "hydrogen_bonds_accepted": 0, "angle_from_the_leaving_atom": 174}, {"atoms": "Hf6–O12", "group": "O(P)", "length_ang": 2.055, "bond_order": 0.64, "charge": -0.95, "hydrogen_bonds_accepted": 0, "angle_from_the_leaving_atom": 71}, {"atoms": "Hf6–O17", "group": "OH", "length_ang": 2.042, "bond_order": 0.7, "charge": -0.84, "hydrogen_bonds_accepted": 1, "angle_from_the_leaving_atom": 68}]}, {"point": "the products' complex", "molecules": "HfH₆PO₆F₃ + HfH₆O₅", "free_energy_at_25_C_kJ_per_mol": {"ωB97M-V": -127.5, "PBE0-D3(BJ)": -109.9, "r²SCAN-D4": -126.2, "LC-ωPBE-D3(BJ)": -125.5, "ωB97M-V in C-PCM": -156.3}, "energy_without_thermal_terms_by_ωB97M-V_kJ_per_mol": -214.7, "centre": "Hf6", "centre's_charge": 1.89, "centre's_neighbours": [{"atoms": "Hf6–O5", "group": "OH(Hf), which leaves", "length_ang": 6.581, "bond_order": 0, "charge": -0.83, "hydrogen_bonds_accepted": 0}, {"atoms": "Hf6–F7", "group": "F", "length_ang": 2.011, "bond_order": 0.62, "charge": -0.55, "hydrogen_bonds_accepted": 1}, {"atoms": "Hf6–F8", "group": "F", "length_ang": 1.98, "bond_order": 0.7, "charge": -0.57, "hydrogen_bonds_accepted": 0}, {"atoms": "Hf6–F9", "group": "F", "length_ang": 1.98, "bond_order": 0.69, "charge": -0.57, "hydrogen_bonds_accepted": 0}, {"atoms": "Hf6–O12", "group": "O(P)", "length_ang": 2.065, "bond_order": 0.61, "charge": -0.94, "hydrogen_bonds_accepted": 0}, {"atoms": "Hf6–O16", "group": "OH₂", "length_ang": 2.242, "bond_order": 0.38, "charge": -0.7, "hydrogen_bonds_accepted": 0}, {"atoms": "Hf6–O17", "group": "OH₂", "length_ang": 2.218, "bond_order": 0.4, "charge": -0.72, "hydrogen_bonds_accepted": 0}]}], "barrier": {"at_25_C_kJ_per_mol": {"ωB97M-V": 53.2, "PBE0-D3(BJ)": 44.1, "r²SCAN-D4": 44.9, "LC-ωPBE-D3(BJ)": 51.9, "ωB97M-V in C-PCM": 62.1}, "range_over_the_methods_kJ_per_mol": 18.0, "that_range_as_percent_of_ωB97M-V's_barrier": 34, "by_ωB97M-V_it_runs": "from intermediate 2 to saddle 3", "its_parts_by_ωB97M-V_kJ_per_mol": {"energy_in_a_vacuum": 65.7, "the_continuum": -5.9, "zero_point_energy": -6.5, "thermal_enthalpy": -0.7, "minus_T_times_entropy": 0.5}, "the_same_rise_by_the_structures'_B3LYP-D4_kJ_per_mol": 44.4}, "rates": [{"celsius": 25, "barrier_by_ωB97M-V_kJ_per_mol": 53.2, "log10_of_the_rate_per_second_with_1_mol_per_L_of_etchant": {"ωB97M-V": 3.5, "PBE0-D3(BJ)": 5.1, "r²SCAN-D4": 4.9, "LC-ωPBE-D3(BJ)": 3.7, "ωB97M-V in C-PCM": 1.9}}, {"celsius": 80, "barrier_by_ωB97M-V_kJ_per_mol": 53.4, "log10_of_the_rate_per_second_with_1_mol_per_L_of_etchant": {"ωB97M-V": 5.0, "PBE0-D3(BJ)": 6.3, "r²SCAN-D4": 6.2, "LC-ωPBE-D3(BJ)": 5.2, "ωB97M-V in C-PCM": 3.5}}, {"celsius": 160, "barrier_by_ωB97M-V_kJ_per_mol": 53.8, "log10_of_the_rate_per_second_with_1_mol_per_L_of_etchant": {"ωB97M-V": 6.5, "PBE0-D3(BJ)": 7.6, "r²SCAN-D4": 7.5, "LC-ωPBE-D3(BJ)": 6.6, "ωB97M-V in C-PCM": 5.1}}], "another_path": {"mechanism": "binding first: the metal takes a new group, beside its waters or in place of one, and the bond breaks afterwards", "points": ["the reactants' complex", "saddle 1", "intermediate 1", "saddle 2", "intermediate 2", {"point": "saddle 4", "what": "Between the two ends of its descents, H22 moves from O10 to O5.", "unstable_mode_per_cm": "640i", "that_mode_mostly_changes": ["O10–H22", "O5–H22"], "free_energy_at_25_C_kJ_per_mol": {"ωB97M-V": -135.8, "PBE0-D3(BJ)": -111.8, "r²SCAN-D4": -134.1, "LC-ωPBE-D3(BJ)": -132.5, "ωB97M-V in C-PCM": -151.4}, "energy_without_thermal_terms_by_ωB97M-V_kJ_per_mol": -220.0, "note": "By ωB97M-V, with the thermal terms, it lies under a neighbouring minimum, and so is no barrier from that side.", "centre": "Hf6", "centre's_charge": 1.89, "centre's_neighbours": [{"atoms": "Hf6–O5", "group": "OH₂(Hf), which leaves", "length_ang": 2.317, "bond_order": 0.31, "charge": -0.73, "hydrogen_bonds_accepted": 0}, {"atoms": "Hf6–F7", "group": "F", "length_ang": 1.988, "bond_order": 0.68, "charge": -0.58, "hydrogen_bonds_accepted": 0, "angle_from_the_leaving_atom": 84}, {"atoms": "Hf6–F8", "group": "F", "length_ang": 2.031, "bond_order": 0.57, "charge": -0.58, "hydrogen_bonds_accepted": 1, "angle_from_the_leaving_atom": 94}, {"atoms": "Hf6–F9", "group": "F", "length_ang": 1.968, "bond_order": 0.74, "charge": -0.55, "hydrogen_bonds_accepted": 0, "angle_from_the_leaving_atom": 175}, {"atoms": "Hf6–O12", "group": "O(P)", "length_ang": 2.055, "bond_order": 0.67, "charge": -0.94, "hydrogen_bonds_accepted": 0, "angle_from_the_leaving_atom": 81}, {"atoms": "Hf6–O17", "group": "OH₂", "length_ang": 2.201, "bond_order": 0.42, "charge": -0.71, "hydrogen_bonds_accepted": 0, "angle_from_the_leaving_atom": 80}], "other_changing_bonds": [{"atoms": "O5–H22", "length_ang": 1.184, "bond_order": 0.43}, {"atoms": "O10–H22", "length_ang": 1.24, "bond_order": 0.39}]}, {"point": "intermediate 3", "what": "an intermediate with the bond whole, and a new group other than water on the metal", "molecules": "Hf₂H₁₂PO₁₁F₃", "free_energy_at_25_C_kJ_per_mol": {"ωB97M-V": -126.9, "PBE0-D3(BJ)": -103.4, "r²SCAN-D4": -124.6, "LC-ωPBE-D3(BJ)": -122.7, "ωB97M-V in C-PCM": -140.5}, "energy_without_thermal_terms_by_ωB97M-V_kJ_per_mol": -223.4, "centre": "Hf6", "centre's_charge": 1.89, "centre's_neighbours": [{"atoms": "Hf6–O5", "group": "OH₂(Hf), which leaves", "length_ang": 2.362, "bond_order": 0.27, "charge": -0.68, "hydrogen_bonds_accepted": 0}, {"atoms": "Hf6–F7", "group": "F", "length_ang": 1.988, "bond_order": 0.68, "charge": -0.58, "hydrogen_bonds_accepted": 0, "angle_from_the_leaving_atom": 84}, {"atoms": "Hf6–F8", "group": "F", "length_ang": 2.031, "bond_order": 0.57, "charge": -0.58, "hydrogen_bonds_accepted": 1, "angle_from_the_leaving_atom": 97}, {"atoms": "Hf6–F9", "group": "F", "length_ang": 1.967, "bond_order": 0.74, "charge": -0.55, "hydrogen_bonds_accepted": 0, "angle_from_the_leaving_atom": 173}, {"atoms": "Hf6–O12", "group": "O(P)", "length_ang": 2.038, "bond_order": 0.7, "charge": -0.93, "hydrogen_bonds_accepted": 0, "angle_from_the_leaving_atom": 78}, {"atoms": "Hf6–O17", "group": "OH₂", "length_ang": 2.204, "bond_order": 0.42, "charge": -0.71, "hydrogen_bonds_accepted": 0, "angle_from_the_leaving_atom": 76}]}, {"point": "saddle 5", "what": "Between the two ends of its descents, Hf6–O5 breaks.", "unstable_mode_per_cm": "74i", "that_mode_mostly_changes": ["O5–Hf6"], "free_energy_at_25_C_kJ_per_mol": {"ωB97M-V": -111.9, "PBE0-D3(BJ)": -91.7, "r²SCAN-D4": -110.4, "LC-ωPBE-D3(BJ)": -110.9, "ωB97M-V in C-PCM": -127.6}, "energy_without_thermal_terms_by_ωB97M-V_kJ_per_mol": -201.5, "centre": "Hf6", "centre's_charge": 1.92, "centre's_neighbours": [{"atoms": "Hf6–O5", "group": "OH₂(Hf), which leaves", "length_ang": 3.23, "bond_order": 0.05, "charge": -0.7, "hydrogen_bonds_accepted": 0}, {"atoms": "Hf6–F7", "group": "F", "length_ang": 1.994, "bond_order": 0.67, "charge": -0.59, "hydrogen_bonds_accepted": 0, "angle_from_the_leaving_atom": 81}, {"atoms": "Hf6–F8", "group": "F", "length_ang": 2.04, "bond_order": 0.56, "charge": -0.59, "hydrogen_bonds_accepted": 1, "angle_from_the_leaving_atom": 92}, {"atoms": "Hf6–F9", "group": "F", "length_ang": 1.958, "bond_order": 0.76, "charge": -0.55, "hydrogen_bonds_accepted": 0, "angle_from_the_leaving_atom": 175}, {"atoms": "Hf6–O12", "group": "O(P)", "length_ang": 2.048, "bond_order": 0.67, "charge": -0.95, "hydrogen_bonds_accepted": 0, "angle_from_the_leaving_atom": 71}, {"atoms": "Hf6–O17", "group": "OH", "length_ang": 2.056, "bond_order": 0.67, "charge": -0.83, "hydrogen_bonds_accepted": 1, "angle_from_the_leaving_atom": 66}]}, "the products' complex"], "barrier_at_25_C_kJ_per_mol": {"ωB97M-V": 57.6, "PBE0-D3(BJ)": 46.2, "r²SCAN-D4": 46.5, "LC-ωPBE-D3(BJ)": 54.5, "ωB97M-V in C-PCM": 66.7}}, "net_reaction": {"about": "That bond's reaction with the neutral reagent, between separate molecules in the continuum with no explicit water, each at 1 mol/L but for water, which is pure. Against eight measured equilibria, ωB97M-V's net reactions are 28 kJ/mol (109%) too favourable for the four in which HF replaces a borate's OH, and 6 (47%) off on average for the rest.", "smiles": "O=P(O)(O)O + [OH][Hf]([OH])([OH])[O][Hf]([F])([F])[F] >> O=P(O)(O)[O][Hf]([F])([F])[F] + [OH][Hf]([OH])([OH])[OH]", "free_energy_at_25_C_kJ_per_mol": {"ωB97M-V": 1.5, "PBE0-D3(BJ)": 2.7, "r²SCAN-D4": 4.7, "LC-ωPBE-D3(BJ)": -1.4, "CCSD(T)": 4.7, "ωB97M-V in C-PCM": 19.1}, "energy_without_thermal_terms_by_ωB97M-V_kJ_per_mol": 4.1}, "other_saddles_or_held_points": {"about": "These are the structures' own B3LYP-D4 energies, with no thermal terms, above the reactants' complex. None is on the paths above.", "list": [{"between": ["the reactants' complex", "an intermediate with the bond whole, and a new group other than water on the metal"], "is_a_saddle": true, "energy_kJ_per_mol": 15.8, "changing_bonds_ang": ["Hf–O 2.95"]}, {"between": ["the reactants' complex", "intermediate 2"], "is_a_saddle": true, "energy_kJ_per_mol": 22.7, "changing_bonds_ang": ["Hf–O 3.45"]}, {"between": ["an intermediate with the bond whole, and a new group other than water on the metal", "an intermediate with the bond whole, and a new group other than water on the metal"], "is_a_saddle": true, "energy_kJ_per_mol": 22.9, "changing_bonds_ang": ["O–H 1.20", "O–H 1.22", "O–H 1.49", "O–H 1.04"]}]}, "starts_in_the_search": 11234, "series": ["MF₃–OM(OH)₃, in which what changes is the element M", "HfF₃–OHf(OH)₃ with each etchant"], "structures_ang": {"the separate cluster": ["O 0.570 2.279 -0.109", "Hf -0.566 0.738 -0.627", "O -0.339 0.314 -2.553", "O -2.470 1.109 -0.211", "O 0.005 -0.851 0.437", "Hf 1.151 -1.967 1.503", "F 2.471 -0.810 2.366", "F 2.003 -3.261 0.305", "F 0.029 -2.851 2.841", "H 0.276 3.171 0.126", "H 0.057 0.878 -3.232", "H -3.187 1.251 -0.846"], "the reactants' complex": ["O -2.280 2.175 1.513", "Hf -0.917 1.406 0.347", "O -2.080 0.219 -0.836", "O 0.602 1.019 -1.260", "O -0.126 -0.008 1.507", "Hf 1.608 -0.683 2.048", "F 2.410 1.130 2.461", "F 1.647 -1.207 3.958", "F 2.883 -0.896 0.544", "O -1.369 -2.247 -0.977", "P -0.002 -2.584 -1.701", "O 0.848 -3.432 -0.790", "O -0.401 -3.588 -2.898", "O 0.608 -1.333 -2.278", "O -1.184 3.249 -0.990", "O 0.747 2.752 1.140", "O 1.186 -2.810 1.645", "H -2.943 2.713 1.955", "H -1.651 -1.264 -0.961", "H 0.612 0.077 -1.654", "H -0.908 -3.165 -3.611", "H -3.039 0.333 -0.888", "H 1.521 1.253 -1.057", "H -1.440 4.098 -0.594", "H -0.529 3.448 -1.678", "H 1.167 3.413 0.566", "H 1.465 2.291 1.637", "H 1.029 -3.083 0.662", "H 0.534 -3.277 2.190"], "saddle 1": ["O -2.224 0.387 -1.942", "Hf -0.639 -0.772 -1.348", "O 0.628 -2.341 -0.369", "O 0.002 -1.446 -3.101", "O 0.584 0.752 -1.017", "Hf 0.544 2.575 -0.308", "F 1.151 3.883 -1.650", "F -0.398 3.269 1.294", "F 2.357 2.616 0.581", "O 1.794 -1.764 1.852", "P 1.843 -0.352 2.361", "O 0.627 0.515 2.150", "O 2.173 -0.496 3.928", "O 3.121 0.397 1.767", "O -1.286 -0.509 0.780", "O -2.207 -2.463 -1.205", "O -1.465 2.738 -1.259", "H -2.704 0.263 -2.773", "H 1.092 -2.118 0.510", "H 2.900 1.259 1.331", "H 2.238 0.353 4.398", "H 1.276 -2.792 -0.932", "H 0.028 -2.291 -3.567", "H -1.704 -1.238 1.263", "H -0.565 -0.112 1.380", "H -1.999 -3.248 -0.672", "H -3.122 -2.219 -0.985", "H -1.877 1.857 -1.575", "H -2.169 3.295 -0.894"], "intermediate 1": ["O -2.311 1.825 1.992", "Hf -1.099 1.109 0.571", "O -2.352 -0.014 -0.592", "O 0.548 1.086 -1.024", "O -0.220 -0.390 1.425", "Hf 1.292 -1.712 1.638", "F 3.082 -2.657 1.495", "F 1.871 -0.911 3.385", "F 0.296 -3.186 2.528", "O -1.478 -2.306 -1.269", "P 0.068 -2.317 -1.565", "O 0.855 -2.554 -0.283", "O 0.288 -3.665 -2.389", "O 0.483 -1.109 -2.355", "O -1.830 2.891 -0.745", "O 0.430 2.674 1.258", "O 2.482 -0.081 0.559", "H -2.247 1.643 2.940", "H -1.862 -1.380 -1.017", "H 0.514 0.264 -1.628", "H -0.136 -3.673 -3.264", "H -3.012 0.369 -1.187", "H 0.699 1.867 -1.580", "H -1.754 2.819 -1.711", "H -1.530 3.787 -0.519", "H 1.373 2.462 1.154", "H 0.324 3.028 2.157", "H 3.291 -0.328 0.084", "H 1.936 0.460 -0.059"], "saddle 2": ["O -1.135 -2.853 -0.768", "Hf 0.056 -1.260 -0.817", "O 1.023 0.298 -1.725", "O 0.891 -2.345 -2.641", "O -0.205 -0.436 1.013", "Hf 0.917 0.961 2.142", "F 2.508 -0.305 1.959", "F 0.452 0.202 3.915", "F 1.992 2.459 2.919", "O -2.190 2.126 -0.137", "P -2.255 1.833 1.467", "O -0.827 2.126 2.002", "O -2.460 0.304 1.488", "O -3.323 2.647 2.106", "O 1.899 -2.064 0.123", "O -1.747 -0.165 -1.565", "O 1.578 1.881 0.211", "H -1.604 -3.381 -1.427", "H 0.933 0.627 -2.629", "H 1.711 -2.052 -3.071", "H -1.369 -0.184 1.243", "H -2.013 3.049 -0.385", "H 0.857 -3.313 -2.717", "H 2.273 -1.485 0.839", "H 2.634 -2.360 -0.439", "H -2.587 -0.640 -1.453", "H -1.886 0.733 -1.167", "H 1.410 1.332 -0.632", "H 2.465 2.266 0.146"], "intermediate 2": ["O -1.770 1.671 -0.350", "Hf -1.471 -0.142 0.528", "O -2.918 -0.241 1.830", "O -0.830 -2.296 0.921", "O -0.123 -0.502 -1.119", "Hf 1.992 -0.994 -1.142", "F 3.911 -1.517 -1.073", "F 1.920 -1.267 -3.101", "F 1.308 -2.835 -0.628", "O 0.342 2.654 -1.494", "P 1.741 2.465 -0.782", "O 2.273 1.054 -1.127", "O 1.467 2.512 0.778", "O 2.666 3.560 -1.169", "O 0.045 0.520 1.775", "O -2.919 -1.173 -0.919", "O 2.170 -0.789 1.093", "H -2.377 2.336 0.004", "H -3.712 -0.461 2.326", "H -0.053 -2.631 0.411", "H -0.347 0.066 -1.873", "H -0.482 2.270 -1.032", "H -0.701 -2.569 1.844", "H -0.117 0.639 2.722", "H 0.902 1.770 1.161", "H -2.730 -1.165 -1.872", "H -3.874 -1.025 -0.822", "H 1.373 -0.313 1.495", "H 2.312 -1.595 1.613"], "saddle 3": ["O 1.465 -1.753 0.970", "Hf -0.511 -1.283 0.815", "O -1.317 -3.080 0.668", "O 0.280 0.585 1.825", "O -0.394 -0.839 -1.167", "Hf -0.211 2.360 -1.554", "F -0.201 2.736 0.454", "F -0.277 1.798 -3.463", "F -0.177 4.270 -1.978", "O 3.897 0.851 -2.342", "P 2.696 0.448 -1.568", "O 1.680 1.591 -1.321", "O 3.127 -0.109 -0.152", "O 1.904 -0.711 -2.297", "O -2.306 0.034 0.688", "O -1.222 -1.455 2.966", "O -2.130 1.732 -1.244", "H 1.760 -2.663 0.818", "H -1.634 -3.716 1.323", "H 0.097 1.447 1.367", "H -1.169 -0.671 -1.723", "H 0.963 -0.825 -1.918", "H 2.470 -0.746 0.299", "H -2.686 0.436 1.484", "H -2.299 0.736 -0.053", "H -1.470 -2.305 3.365", "H -0.897 -0.879 3.677", "H -2.662 1.426 -1.994", "H 1.224 0.584 2.054"], "the products' complex": ["O 0.944 -2.356 1.611", "Hf -0.978 -1.834 1.155", "O -0.805 -0.027 2.125", "O -0.607 -2.467 -0.770", "O -2.071 -3.170 2.103", "Hf -0.218 2.245 -1.144", "F -2.104 1.573 -0.957", "F -0.450 2.140 -3.107", "F -0.459 4.203 -0.970", "O 3.076 0.418 -1.781", "P 2.035 -0.359 -1.044", "O 0.724 0.435 -0.828", "O 2.586 -0.781 0.371", "O 1.624 -1.679 -1.799", "O -2.717 -0.710 0.235", "O 1.923 2.809 -1.493", "O -0.215 2.234 1.074", "H 1.222 -2.521 2.524", "H -0.279 -0.060 2.939", "H -0.683 2.933 1.559", "H -2.414 -3.101 3.005", "H 0.740 -2.061 -1.434", "H 1.976 -1.413 0.896", "H -2.522 0.154 -0.208", "H -3.281 -1.210 -0.379", "H 2.524 2.038 -1.709", "H 2.178 3.566 -2.044", "H -0.458 1.336 1.514", "H -1.291 -2.335 -1.443"], "saddle 4": ["O 2.880 0.778 -2.291", "Hf 1.067 0.623 -1.513", "O -0.004 0.868 -3.162", "O 0.889 2.481 -0.677", "O -0.984 0.217 -0.385", "Hf -1.437 0.839 1.801", "F -3.310 0.975 1.149", "F 0.520 1.079 2.290", "F -2.000 1.343 3.618", "O -1.122 -2.189 -0.224", "P -0.933 -2.497 1.280", "O -1.308 -1.196 2.052", "O 0.681 -2.619 1.391", "O -1.600 -3.716 1.799", "O 1.799 -0.246 0.423", "O 0.977 -1.645 -1.858", "O -1.064 2.817 0.910", "H 3.742 0.719 -1.857", "H -0.756 0.407 -3.556", "H 1.642 3.083 -0.580", "H -1.676 0.572 -0.970", "H -1.122 -0.959 -0.380", "H 1.005 -2.906 2.262", "H 1.499 0.297 1.194", "H 1.555 -1.168 0.672", "H 0.275 -2.097 -1.326", "H 0.850 -1.923 -2.780", "H -1.798 3.273 0.466", "H -0.268 2.791 0.250"], "intermediate 3": ["O 2.892 0.930 -2.424", "Hf 1.125 0.685 -1.602", "O -0.123 0.837 -3.126", "O 0.774 2.520 -0.758", "O -1.099 0.168 -0.356", "Hf -1.391 0.783 1.906", "F -3.322 0.789 1.436", "F 0.545 1.275 2.271", "F -1.849 1.183 3.776", "O 1.211 -2.323 1.460", "P -0.282 -2.387 1.312", "O -0.990 -1.208 2.068", "O -0.758 -3.727 2.048", "O -0.787 -2.380 -0.131", "O 1.891 0.020 0.384", "O 1.056 -1.569 -1.835", "O -1.212 2.708 0.846", "H 3.151 1.091 -3.342", "H -0.861 0.342 -3.503", "H 1.496 3.112 -0.500", "H -1.785 0.528 -0.944", "H -1.153 -0.845 -0.410", "H -1.711 -3.910 1.971", "H 1.564 0.589 1.122", "H 1.738 -0.915 0.717", "H 1.897 -2.038 -1.711", "H 0.389 -2.018 -1.229", "H -1.987 3.047 0.368", "H -0.419 2.714 0.185"], "saddle 5": ["O 2.853 1.430 -2.109", "Hf 1.094 0.659 -1.660", "O 0.391 0.703 -3.508", "O 0.365 2.501 -0.796", "O -0.955 0.103 -0.894", "Hf -1.278 0.761 2.251", "F -3.184 0.350 1.834", "F 0.688 1.273 2.429", "F -1.645 1.152 4.134", "O 0.966 -2.439 0.630", "P -0.494 -2.383 1.047", "O -0.727 -1.200 2.038", "O -0.736 -3.722 1.898", "O -1.476 -2.297 -0.099", "O 1.835 0.070 0.382", "O 1.396 -1.527 -1.790", "O -1.373 2.423 1.045", "H 3.607 1.723 -1.581", "H -0.390 0.299 -3.908", "H 0.945 3.274 -0.703", "H -1.739 0.629 -1.112", "H -1.247 -0.848 -0.687", "H -1.652 -3.835 2.203", "H 1.525 0.623 1.140", "H 1.628 -0.871 0.643", "H 0.962 -1.995 -2.521", "H 1.219 -2.046 -0.940", "H -2.231 2.673 0.672", "H -0.347 2.514 -0.038"]}, "run_times": ["search by a learned potential (OrbMol-v2) plus a model of solvation (29 atoms): 858 s on 32 vCPUs (AMD EPYC).", "convergence of saddles, with the descents to their ends, by B3LYP-D4 in C-PCM water, in PySCF, 11 runs (29 atoms): 612 to 2,801 s each on 16 vCPUs (AMD EPYC, Intel Xeon).", "relaxation of the lowest candidates by B3LYP-D4 in C-PCM water, in PySCF, 9 runs (29 atoms): 407 to 1,422 s each on 16 vCPUs (AMD EPYC, Intel Xeon).", "search by a learned potential (OrbMol-v2) plus a model of solvation, 6 runs (11 to 29 atoms): 69 to 3,033 s each on 16 vCPUs (AMD EPYC, Intel Xeon).", "vibrations by B3LYP-D4 in C-PCM water, in PySCF, 12 runs (29 atoms): 1,054 to 2,394 s each on 32 vCPUs (AMD EPYC, Intel Xeon).", "def2-TZVPD single points in PySCF, in four functionals in SMD water, and in ωB97M-V also in C-PCM and a vacuum, 15 runs (29 atoms): 1,212 to 2,299 s each on 8 vCPUs (AMD EPYC, Intel Xeon).", "relaxation of the lowest candidates by B3LYP-D4 in C-PCM water, in PySCF (12 atoms): 713 s on 8 vCPUs (AMD EPYC).", "vibrations by B3LYP-D4 in C-PCM water, in PySCF, 4 runs (11 to 17 atoms): 98 to 223 s each on 16 vCPUs (AMD EPYC).", "relaxation of the lowest candidates by B3LYP-D4 in C-PCM water, in PySCF, 5 runs (8 to 17 atoms): 66 to 770 s each on 4 vCPUs (AMD EPYC, Intel Xeon).", "def2-TZVPD single points in PySCF, in four functionals in SMD water, and in ωB97M-V also in C-PCM and a vacuum, 6 runs (8 to 17 atoms): 140 to 436 s each on 4 vCPUs (AMD EPYC, Intel Xeon).", "search by a learned potential (OrbMol-v2) plus a model of solvation, 2 runs (8 to 9 atoms): 161 to 290 s each on 4 vCPUs (AMD EPYC).", "vibrations by B3LYP-D4 in C-PCM water, in PySCF, 2 runs (8 to 9 atoms): 79 to 174 s each on 4 vCPUs (AMD EPYC)."]}